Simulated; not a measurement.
{"step": "Nb(CH3)3Cl2* → Nb(CH3)2Cl2* + CH3*", "face": "NbSi₂(10-12)", "about": "Part of a network of reactions for the thermal atomic layer deposition of NbSi2 on itself. The slab was cut from the crystal at rev-vdW-DF2's lattice (a = 4.810, c = 6.607 Å), and is 7.6 Å thick, with its lowest 52% of atoms held and Si outermost. In rev-vdW-DF2 it had the lowest surface energy, by only 1 to 3%, of 24 endings of 6 low-index faces that aren't polar, each in its smallest cell, at chemical potentials midway between those of the film's equilibria with its two neighbouring solids. In rev-vdW-DF2's tests of this slab with Cl, CO and an adatom, a finer k-mesh than the energies' moved an energy of adsorption by up to 0.006 eV (0.5%), a wider cell (where the site was the same) by 0.01 eV (1.0%), and more held layers by 0.03 eV (2.5%), where the percentages are of those energies' mean size.", "method": "Plane-wave PAW DFT in our DFT code. rev-vdW-DF2 made the structures and vibrations, from starts that learned potentials proposed, and r²SCAN+rVV10, optB88-vdW and RPBE are single points on those structures. optB88-vdW is close kin to rev-vdW-DF2, so their agreement shows little, and RPBE has no dispersion, so it binds large fragments too weakly. A star marks what is adsorbed. Each fragment is alone in its cell on a clean face, where a film that grows is crowded and rough. Energies are electronic, with no zero-point energy unless they say so. The slab is Nb27Si60, with its lowest 45 atoms held, in a cell of 1.53 nm² by 25 Å, with a dipole correction. Its k-mesh is 2×2 shifted for structures and 3×3 shifted for energies, which are extrapolated from a Gaussian smearing of 0.2 eV. Each energy had a search for lower electronic states. rev-vdW-DF2's also tested for a magnet, and the other methods have spin only where it found one. Wavenumbers are with the slab held still, so by the reduced mass the stretch of a bond to one of its atoms is too low, by up to about half where that atom is much the lighter. Reactants and products are each at their lowest found, and apart, from runs that aren't among those timed here. For a metal complex that any cycle doses, a whole silane, H2, O2, O3 and N2O, that is only among the forms in which it lands from the gas. Free molecules and solids were relaxed in rev-vdW-DF2 too, in cells and meshes of their own, and each method has one cutoff for them and the slab. Atoms count as bonded within 1.22 times the sum of their covalent radii plus 0.1 Å, and hollows of different stacking aren't told apart.", "search": "The learned potential PET-MAD began 18 scans and 40 guesses with the bonds half made, and refined the lowest, which it also tried at 24 other places. Another learned potential climbed from 32 copies of the lowest tops. DFT tried 1 of the lowest paths, and a lower one may exist. Moves between sites and conformers are taken to be faster than the step. One calculator jumped between all these structures, which is the likely cause of any warning on its trajectory's energy.", "known_errors": ["Against 15 barriers of small molecules on Ru, Rh, Ir and NiAl, derived from measurements (three are those of functionals that match molecular beams, one of them RPBE), the mean absolute error was 0.41 eV (46% of the mean size) in rev-vdW-DF2, 0.50 (55%) in r²SCAN+rVV10, 0.35 (39%) in optB88-vdW and 0.16 (18%) in RPBE. On average rev-vdW-DF2 put the 7 from the gas 0.56 eV (77%) too low, the 5 splittings on the surface 0.29 eV (31%) too low and the 3 recombinations 0.28 eV (22%) too high. In rev-vdW-DF2, 29 differences between them of over 0.2 eV (0.87 on average) were 58% off, and 86% had the right sign. So rev-vdW-DF2 missed our pass mark (0.2 eV and 25%, with differences under 50% off and 85% right in sign). RPBE met it. Trends between faces are barely tested. No measured case had a halogen, a precursor or a large ligand, or was on Mo or a silicide.", "In all 26 whole reactions that were checked against tabulated enthalpies (of metal halides, carbonyls and RuO₄), all four methods put the way from the gaseous precursor to the film too far uphill, by a mean 1.6 to 1.9 eV a molecule (47% to 57% of the mean size). Their spread doesn't show this error, and how it's shared among the steps is unknown.", "A random 162 steps were searched again on PET-MAD alone, about three times as hard and from another seed. In rev-vdW-DF2 its top was over 0.1 eV lower (about 14% of a typical barrier) in 24, and that much higher in 11. Only 10 of the lower ones were converged saddles that lead to the products, and those were at most 0.5 eV lower.", "As a test of the program alone, VASP made r²SCAN+rVV10 single points on the same structures for 1099 steps of smaller fragments without spin. Its barriers differed from our DFT code's by a mean 0.004 eV (0.6% of their mean size), and by at most 0.03."], "outcome": "The top is a saddle that was converged on DFT's forces, with a negative curvature along its mode. DFT relaxations from its two sides gave the structures before and after it. Those could stop at 0.05 eV/Å, so either may be a shelf and no true minimum.", "top_above_the_reactants_eV": {"rev-vdW-DF2": 0.16, "r²SCAN+rVV10": 0.17, "optB88-vdW": 0.16, "RPBE": 0.15, "range": "0.02 eV, 13% of their mean size (0.01 eV without RPBE)"}, "top_above_the_free_molecule_eV": {"rev-vdW-DF2": -1.55, "r²SCAN+rVV10": -1.51, "optB88-vdW": -1.4, "RPBE": 0.56, "range": "2.11 eV, 168% of their mean size (0.15 eV without RPBE)", "signs": "differ, but only by RPBE's"}, "reaction_energy_eV": {"rev-vdW-DF2": -1.55, "r²SCAN+rVV10": -1.71, "optB88-vdW": -1.53, "RPBE": -1.63, "range": "0.18 eV, 11% of their mean size (0.18 eV without RPBE)", "signs": "agree"}, "rates": {"about": "By transition-state theory, at kT/h over the highest in free energy of the top and the two sides, with no tunnelling, diffusion or count of equivalent paths. Where two fragments meet, a constant is per site, and is to be multiplied by both coverages. The adsorbate's atoms vibrate harmonically on a rigid slab, with imaginary modes and those under 50 cm⁻¹ raised to that, which understates the entropy of what is loosely bound.", "°C": [200, 300, 400], "forward": {"rev-vdW-DF2_zero_point_change_to_the_top_eV": -0.03, "rev-vdW-DF2_prefactor_over_the_top_at_300_°C_per_s": "8.2e+12", "log10_rate_constant_per_s": {"rev-vdW-DF2": [11.4, 11.7, 11.9], "r²SCAN+rVV10": [11.3, 11.7, 11.9], "optB88-vdW": [11.4, 11.7, 11.9], "RPBE": [11.6, 11.9, 12.1], "range": [0.3, 0.2, 0.2], "range_without_RPBE": [0.1, 0.0, 0.0]}}, "backward": {"rev-vdW-DF2_zero_point_change_to_the_top_eV": -0.02, "rev-vdW-DF2_prefactor_over_the_top_at_300_°C_per_s": "1.6e+12", "log10_rate_constant_per_s": {"rev-vdW-DF2": [-5.9, -2.7, -0.5], "r²SCAN+rVV10": [-7.7, -4.2, -1.8], "optB88-vdW": [-5.7, -2.6, -0.4], "RPBE": [-6.6, -3.3, -1.0], "range": [2.0, 1.6, 1.4], "range_without_RPBE": [2.0, 1.6, 1.4]}}, "from_the_gas": {"about": "Of an ideal gas that is trapped at every collision, and then either leaves or takes this step, on 15 sites a nm².", "collisions_per_site_and_s_at_10_Pa": [5600.0, 5100.0, 4700.0], "log10_chance_per_collision": {"rev-vdW-DF2": [0.0, 0.0, 0.0], "r²SCAN+rVV10": [0.0, 0.0, 0.0], "optB88-vdW": [0.0, 0.0, 0.0], "RPBE": [-15.1, -13.9, -13.0], "range": [15.1, 13.9, 13.0], "range_without_RPBE": [0.0, 0.0, 0.0]}}}, "in_rev-vdW-DF2": {"apart": {"Nb(CH3)3Cl2*": "Nb to 3 Nb and 3 Si; C to 1 Si; C to 1 Nb; H to 1 Nb; Cl to 1 Nb (×2)", "Nb(CH3)2Cl2*": "Nb to 3 Nb and 3 Si; C to 1 Si; Cl to 1 Nb; Cl to 2 Nb", "CH3*": "C to 1 Nb and 1 Si; H to 1 Nb"}, "along_the_path": {"before": {"eV_against_the_top_on_the_structures_mesh": -0.12, "parting_Nb1–C10_Å": 2.5, "bonded": "Nb to 3 Nb and 3 Si; C to 1 Si; C to 1 Nb; Cl to 1 Nb (×2)"}, "top": {"eV_against_the_top_on_the_structures_mesh": 0.0, "parting_Nb1–C10_Å": 3.1, "bonded": "Nb to 3 Nb and 3 Si; C to 1 Si; C to 1 Nb; Cl to 1 Nb (×2)"}, "after": {"eV_against_the_top_on_the_structures_mesh": -1.04, "parting_Nb1–C10_Å": 4.15, "bonded": "Nb to 3 Nb and 3 Si; C to 1 Si; C to 1 Nb and 1 Si; H to 1 Nb; Cl to 1 Nb (×2)"}}, "at_the_top": {"bonds_to_the_slab_Å": {"Nb1–Si(s)": [2.47, 2.53, 3.14], "Nb1–Nb(s)": [3.2, 3.4, 3.4], "C6–Si(s)": [1.96], "C10–Nb(s)": [2.41], "Cl14–Nb(s)": [2.59], "Cl15–Nb(s)": [2.57]}, "own_bonds_Å": {"Nb1–C2": 2.25, "Nb1–C6": 2.59, "Nb1–H9": 2.21, "Nb1–Cl14": 2.55, "Nb1–Cl15": 2.45}, "bader_charge_e": -1.21, "bader_charges_e": {"Nb1": 1.39, "C2": -0.36, "C6": -0.71, "C10": -0.4, "Cl14": -0.6, "Cl15": -0.59}, "work_function_eV": {"clean": 4.98, "with_it": 4.82}, "d_band_centre_of_the_bonded_atoms_when_clean_eV": 0.62, "largest_move_of_a_slab_atom_Å": 0.35, "wavenumbers_cm-1": "154i 85 110 112 118 154 180 185 189 209 229 240 250 261 289 291 298 334 363 451 473 561 621 638 697 715 729 1159 1180 1246 1339 1346 1381 1397 1399 1404 2666 2795 2901 2926 2961 2980 3004 3015 3034", "structure_Å": "Nb1 0.00 0.00 1.25; C2 -0.11 -0.09 3.50; H3 -1.12 -0.01 3.92; H4 0.27 -1.10 3.72; H5 0.55 0.64 3.99; C6 -1.94 1.69 1.54; H7 -1.84 2.77 1.69; H8 -2.99 1.37 1.63; H9 -1.43 1.22 2.42; C10 1.04 2.92 1.25; H11 1.93 3.37 1.72; H12 0.87 2.03 1.92; H13 0.19 3.59 1.42; Cl14 -2.18 -1.29 1.52; Cl15 2.35 -0.31 1.89; Si(s) 0.25 -0.23 -1.88; Nb(s) -2.11 -1.34 -1.06; Nb(s) 1.10 2.23 -1.06; Nb(s) 2.50 -0.62 -0.66; Si(s) -1.38 1.43 -0.31; Si(s) 0.26 -2.14 0.04"}}, "notes": ["In RPBE the reactant lies above the free molecule at this structure, so that method's rates here mean little."], "doubts": ["Some of these results are doubtful; see the notes after them."], "notes_on_the_results": {"doubts": ["Nb(CH3)2Cl2* moves an atom of the slab by 1.51 Å, so it doesn't simply lie on the face as that was cut."]}, "run_times": ["a search for a fragment's poses with the learned potential PET-MAD (102 atoms): 1,352 s on 16 vCPUs (AMD EPYC).", "a search for a step's saddles with the learned potential PET-MAD (102 atoms): 1,294 s on 16 vCPUs (AMD EPYC).", "rev-vdW-DF2 search for a saddle and its ends in our DFT code, with the learned potential PET-MAD choosing the steps (102 atoms): 570 s on 16 vCPUs (Intel Xeon).", "rev-vdW-DF2 relaxation of a slab in our DFT code (87 atoms): 33 s on 16 vCPUs (AMD EPYC).", "rev-vdW-DF2 single point on a slab in our DFT code, with a search for lower electronic states, 3 runs (87 to 102 atoms): 16 to 241 s each on 16 vCPUs (AMD EPYC).", "r²SCAN+rVV10 single point on a slab in our DFT code, with a search for lower electronic states, 2 runs (87 to 102 atoms): 89 to 133 s each on 16 vCPUs (AMD EPYC).", "optB88-vdW single point on a slab in our DFT code, with a search for lower electronic states, 2 runs (87 to 102 atoms): 48 to 61 s each on 16 vCPUs (AMD EPYC).", "RPBE single point on a slab in our DFT code, with a search for lower electronic states, 2 runs (87 to 102 atoms): 24 to 43 s each on 16 vCPUs (AMD EPYC).", "searches for saddles and their ends with a learned potential, and not DFT (102 atoms): 12 s on one shared H100.", "rev-vdW-DF2 force constants of an adsorbate by finite differences in our DFT code, 3 runs (102 atoms): 592 to 1,539 s each on 16 vCPUs (AMD EPYC, Intel Xeon)."]}